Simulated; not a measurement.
{"formula": "Zr6InAl", "space_group": "P4/mmm", "property": "relaxed structure and formation energy", "method": {"name": "r²SCAN", "program": "dft", "known_error": "On alloys and other crystals with few anions or none in our tests, it missed measured formation enthalpies by 0.05 eV per atom and volumes by 1.5% on average. Its competing phases and elements may have used any of our builds. Put on one zero, their energies agreed within 0.13 meV per atom in nine of ten, but about one magnetic run in fifty ended in another state."}, "notes": ["A learned potential took the relaxation's first steps, and DFT finished it. No distortion of lower symmetry was looked for, except any that an order of spins or orbitals brings, so the crystal may be unstable against one.", "The hull is built from a list of measured and predicted phases of these elements, in the same method. Most of those were relaxed by a learned potential and then loosely by DFT, which in a few left the potential's cell as it was.", "In our tests the cohesive energies of 22 transition metals missed by 0.4 eV per atom on average, and a compound carries its elements' errors in proportion.", "The states at the Fermi level are averaged over about 0.1 eV.", "A label such as Zr1 counts that element's sites, in the structure's order.", "The formation energy is relative to ω-Zr (lower in r²SCAN than its usual form), tetragonal In and fcc Al.", "Our list of phases has no other structure of this formula, so none was compared."], "structure": {"cell": {"a": 4.421, "c": 8.847}, "sites": [["Zr", "1a", 0, 0, 0], ["Zr", "1b", 0, 0, 0.5], ["Zr", "4i", 0, 0.5, 0.2565], ["In", "1c", 0.5, 0.5, 0], ["Al", "1d", 0.5, 0.5, 0.5]], "relaxed_in": "r²SCAN", "before_relaxation": {"source": "a calculated one from the Alexandria database", "space_group": "P4/mmm", "cell": {"a": 4.43, "c": 8.856}, "sites": [["Zr", "1a", 0, 0, 0], ["Zr", "1b", 0, 0, 0.5], ["Zr", "4i", 0, 0.5, 0.2567], ["In", "1c", 0.5, 0.5, 0], ["Al", "1d", 0.5, 0.5, 0.5]]}}, "values": {"formation_energy_eV_per_atom": -0.304, "energy_above_hull_meV_per_atom": 0, "cohesive_energy_eV_per_atom": 5.32, "band_gap_eV": 0.0, "states_at_fermi_level_per_eV_per_atom": 0.69, "unenhanced_sommerfeld_coefficient_mJ_per_K2_per_mol_of_atoms": 1.63, "density_g_per_cm3": 6.62, "volume_Å3_per_atom": 21.62, "magnetic_order": "none", "dimensions_of_bonding": 3, "is_polar": false, "nearest_neighbours_Å": {"Zr–Al": 3.09, "Zr–Zr": 3.09, "Zr–In": 3.13}, "neighbours": {"Zr1": "4 In at 3.13 Å and 8 Zr at 3.17 Å [cuboctahedron]", "Zr2": "8 Zr at 3.09 Å and 4 Al at 3.13 Å [cuboctahedron]", "Zr3": "8 Zr (2 at 3.09, 4 at 3.13 and 2 at 3.17 Å), 2 Al at 3.09 Å and 2 In at 3.17 Å [cuboctahedron]", "In": "12 Zr (4 at 3.13 and 8 at 3.17 Å) [cuboctahedron]", "Al": "12 Zr (8 at 3.09 and 4 at 3.13 Å) [cuboctahedron]"}, "lowest_mixture_of_other_formulas": [{"formula": "Zr12InAl3", "space_group": "P4/mmm", "share_of_atoms": 0.667, "formation_energy_eV_per_atom": -0.307, "structure_is_from": "Alexandria"}, {"formula": "Zr3In", "space_group": "Pm-3m", "share_of_atoms": 0.333, "formation_energy_eV_per_atom": -0.298, "structure_is_from": "the Materials Project"}], "energy_above_that_mixture_meV_per_atom": 0}, "notes_on_the_results": {"notes": ["The relaxed crystal is itself among the listed phases, one from Alexandria.", "No lower state came from starting with parallel or opposed spins."]}, "run_times": {"relaxation_and_ground_state": ["The learned potential PET-MAD, first guess at the structure, which DFT may not use (8 atoms): 15 s on 4 vCPUs (AMD EPYC).", "r²SCAN single point, 16 runs (8 atoms): from 6 s (192 k-points, light settings) to 17 s (192 k-points, spin-polarised, light settings) on 4 vCPUs (AMD EPYC), summing to 3.2 min.", "r²SCAN relaxation (8 atoms, 216 k-points, 4 steps): 15 s on 4 vCPUs (AMD EPYC).", "r²SCAN single point with band energies (8 atoms, 294 k-points, bands at 144 k-points): 8 s on 16 vCPUs (AMD EPYC).", "Together these used 17 vCPU-minutes."]}}